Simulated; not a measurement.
{"formula": "RbKTeO4", "space_group": "Ama2", "property": "electric field gradients and quadrupole couplings", "method": {"name": "r²SCAN", "program": "dft", "known_error": "In our tests on 74 crystals, 83 quadrupole couplings of various elements lay typically 10% from the measured ones, and within 25% four times in five, though small ones can be far off."}, "notes": ["The gradients are for atoms at rest. Vzz is the tensor's principal value of largest size. A coupling is the size of eQVzz/h, for the isotope's tabulated quadrupole moment Q (Stone, IAEA, INDC(NDS)-0833, 2021). A site's number counts its element's sites in the structure's order.", "Spin–orbit coupling is left out, which can move the gradients at and beside Te. In our tests it moved some heavy elements' by next to nothing, and Bi's in Bi₂Se₃ by over half.", "The remaining notes are on the crystal's structure and ground state.", "The gap in r²SCAN is typically 20 to 30% too narrow, by our tests."], "caution": "Some of these results are doubtful; see the notes after them.", "structure": {"cell": {"a": 8.366, "b": 10.69, "c": 6.532}, "sites": [["Rb", "4b", 0.25, 0.1916, 0], ["K", "4a", 0, 0, 0.4931], ["Te", "4b", 0.25, 0.3453, 0.4861], ["O", "4b", 0.25, 0.4375, 0.722], ["O", "4b", 0.25, 0.4531, 0.2685], ["O", "8c", 0.0748, 0.2455, 0.4715]], "relaxed_in": "r²SCAN", "starting_structure": "a calculated one, made by putting other elements into a structure from the Materials Project or the Crystallography Open Database and relaxing it with the learned potential PET-OMat"}, "values": {"sites": {"Rb": {"Vzz_1e21_V_per_m2": -5.52, "asymmetry": 0.86, "isotope": "87Rb", "quadrupole_coupling_size_MHz": 17.8, "highest_NQR_line_MHz": 9.94}, "K": {"Vzz_1e21_V_per_m2": -0.93, "asymmetry": 0.96, "Vzz_axis": "towards a neighbouring O", "isotope": "39K", "quadrupole_coupling_size_MHz": 1.36, "highest_NQR_line_MHz": 0.775}, "Te": {"Vzz_1e21_V_per_m2": 1.69, "asymmetry": 0.12}, "O1": {"Vzz_1e21_V_per_m2": 14.6, "asymmetry": 0.01, "isotope": "17O", "quadrupole_coupling_size_MHz": 9.03, "highest_NQR_line_MHz": 2.71}, "O2": {"Vzz_1e21_V_per_m2": 14.3, "asymmetry": 0.01, "isotope": "17O", "quadrupole_coupling_size_MHz": 8.86, "highest_NQR_line_MHz": 2.66}, "O3": {"Vzz_1e21_V_per_m2": 14.6, "asymmetry": 0.03, "isotope": "17O", "quadrupole_coupling_size_MHz": 9.05, "highest_NQR_line_MHz": 2.71}}}, "ground_state": {"method": "r²SCAN", "program": "dft", "energy_above_hull_meV_per_atom": 29, "magnetic_order": "none"}, "notes_on_the_results": {"notes": ["Where the asymmetry is near 1, Vzz's sign and axis say little."]}, "run_times": {"this_property": ["r²SCAN single point with electric field gradients (14 atoms, 144 k-points): 33 s on 4 vCPUs (Intel Xeon)."]}}